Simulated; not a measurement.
{"formula": "C10H6Cu2N4", "space_group": "C2/c", "property": "band gap", "method": {"name": "HSE06, without phonons or spin–orbit coupling, but for the values that name the coupling", "program": "dft", "known_error": "In our tests on 80 compounds of Cu or Ag, HSE06 missed the measured gap by 0.35 eV on average, and was usually too narrow."}, "notes": ["HSE06's band edges were sought on its k-mesh, at points where the ground state's bands lie at or near their edges, and where its own levels pointed to a narrower gap. So a place that symmetry doesn't fix is usually taken from those bands, and is only rough.", "Coordinates of k are in the reciprocal axes of the conventional cell."], "values": {"band_gap_eV": 2.75, "gap_type": "indirect", "valence_top_at": "near k = (0.08, 0.38, −0.46)", "conduction_bottom_at": "Γ", "least_direct_gap_eV": 2.85, "least_direct_gap_at": "near k = (0.06, 0, 0.3)", "band_gap_with_spin_orbit_eV": 2.74}, "structure": {"cell": {"a": 11.923, "b": 10.352, "c": 8.865, "beta": 115.93}, "sites": [["Cu", "8f", 0.1132, 0.0951, 0.4267], ["C", "8f", 0.0476, 0.5, 0.3333], ["C", "8f", 0.0478, 0.2683, 0.8327], ["C", "8f", 0.0879, 0.3779, 0.4086], ["C", "8f", 0.0956, 0.3824, 0.9158], ["C", "8f", 0.1414, 0.0267, 0.6308], ["N", "8f", 0.0445, 0.2677, 0.3315], ["N", "8f", 0.1453, 0.0231, 0.2515], ["H", "8f", 0.0833, 0.1767, 0.8946], ["H", "8f", 0.157, 0.3705, 0.5384], ["H", "8f", 0.1693, 0.3834, 0.043]], "relaxed_in": "r²SCAN+rVV10", "starting_structure": "a measured one from the Crystallography Open Database"}, "ground_state": {"method": "r²SCAN+rVV10", "program": "dft", "energy_above_hull_meV_per_atom": 284, "band_gap_eV": 1.61, "magnetic_order": "none"}, "notes_on_the_results": {"notes": ["The gap with spin–orbit coupling is HSE06's, less the 0.01 eV that the coupling takes from the gap in r²SCAN on this structure.", "The remaining notes are on the crystal's structure and ground state.", "Its volume ends 6% smaller than in the measured structure from which it began. The calculation leaves out thermal and zero-point expansion."]}, "run_times": {"this_property": ["HSE06 single point with band energies (44 atoms, 18 k-points, bands at 6 k-points): 61 s on 16 vCPUs (AMD EPYC).", "r²SCAN single point (44 atoms, 18 k-points): 13 s on 4 vCPUs (AMD EPYC).", "r²SCAN single point (44 atoms, 100 k-points): 14 s on 16 vCPUs (AMD EPYC).", "r²SCAN single point with band energies, 3 runs (44 atoms, 18 k-points): from 11 s (bands at 30 k-points) to 16 s (bands at 66 k-points) on 16 vCPUs (AMD EPYC), summing to 41 s.", "r²SCAN+SOC single point with band energies (44 atoms, 18 k-points, with a search for the band edges over many further k-points): 33 s on 16 vCPUs (AMD EPYC).", "Together these used 41 vCPU-minutes.", "Of these, the runs added for a study of the band edges with spin–orbit coupling (methods run: r²SCAN, r²SCAN+SOC) used 24 vCPU-minutes.", "A calculation may also rest on runs that weren't added for it."]}}